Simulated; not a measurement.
{"formula": "Cs2NaEuF6", "space_group": "Fm-3m", "property": "electric field gradients and quadrupole couplings", "method": {"name": "r²SCAN", "program": "dft", "known_error": "In our tests on 74 crystals, none a known magnet or with a U, 83 quadrupole couplings lay typically 10% from the measured ones, but small ones can be far off, and in four salts with nearly degenerate d orbitals Fe's Mössbauer splittings were mostly 1.6 to 3 times too large."}, "notes": ["The gradients are for atoms at rest. Vzz is the tensor's principal value of largest size. A coupling is the size of eQVzz/h, for the isotope's tabulated quadrupole moment Q (Stone, IAEA, INDC(NDS)-0833, 2021).", "Spin–orbit coupling is left out, which can move the gradients at and beside Eu. In our tests it moved some heavy elements' by next to nothing, and Bi's in Bi₂Se₃ by over half.", "The gradients are those of the magnetic state, whose order, uneven filling of the orbitals or slight distortion can give a site a gradient or an asymmetry that the structure's symmetry forbids. Where it makes a site's atoms differ, the largest is given. An NQR line leaves out the hyperfine field of that order, which would split it.", "The remaining notes are on the crystal's structure and ground state.", "r²SCAN puts Eu's filled 4f levels too high, which narrows the gap of a compound of divalent Eu or closes it, and its volume can be 5% too small. It also binds trivalent Eu too weakly, by about 0.6 eV for each Eu atom beyond its usual error, in our test against measurement.", "Beside the open 4f shell of trivalent Ce, Eu or Yb, the gap in r²SCAN usually opens at the 4f levels, and was 4 to 8 times too narrow in our tests on five oxides.", "r²SCAN can choose the wrong magnetic order, or give one to a crystal that really has none."], "caution": "The crystal's structure or ground state is in some doubt; see the notes after the results.", "values": {"sites": {"Cs": {"Vzz_1e21_V_per_m2": -0.157, "asymmetry": 0.0, "isotope": "133Cs", "quadrupole_coupling_size_MHz": 0.013, "highest_NQR_line_MHz": 0.003}, "Na": {"Vzz_1e21_V_per_m2": -0.039, "asymmetry": 0.0, "isotope": "23Na", "quadrupole_coupling_size_MHz": 0.098, "highest_NQR_line_MHz": 0.049}, "Eu": {"Vzz_1e21_V_per_m2": null}, "F": {"Vzz_1e21_V_per_m2": 1.25, "asymmetry": 0.12, "Vzz_axis": "at 16° to its shortest bond (to Eu)"}}}, "structure": {"cell": {"a": 9.102}, "sites": [["Cs", "8c", 0.25, 0.25, 0.25], ["Na", "4a", 0, 0, 0], ["Eu", "4b", 0.5, 0.5, 0.5], ["F", "24e", 0.2552, 0, 0]], "relaxed_in": "r²SCAN", "starting_structure": "a calculated one from the Alexandria database"}, "ground_state": {"method": "r²SCAN", "program": "dft", "energy_above_hull_meV_per_atom": 0, "magnetic_order": "ferromagnetic", "kind_of_order_is_decided_in_this_method": false}, "notes_on_the_results": {"notes": ["In 10²¹ V/m², Vzz comes out as +1.65 (asymmetry 0.00) at Eu. That isn't given as a value, since the f shell isn't half full, and this calculation can't be relied on for which of its orbitals are filled.", "Among the atoms of F, Vzz lies along 3 different directions.", "By Löwdin's projections, F's p orbital along the axis of Vzz holds 1.87 electrons, and the two across it 1.88 each on average. These counts move charge from anions to cations, so they compare only between sites with like neighbours, and to about 0.03 electron. In our tests an imbalance of under 0.2 electron followed the gradient poorly.", "The remaining notes are on the crystal's structure and ground state.", "Its Eu has a moment of about 6 μB, which marks it as trivalent, or nearly so. The real trivalent ion has no moment in its ground state, since its orbital moment, which is left out here, cancels its spin. r²SCAN also puts its one empty majority-spin 4f level at or just above the Fermi level, which closes any real gap or makes it far too narrow.", "The magnetic order is undecided, since the lowest states are too close to rank with confidence.", "A distortion to a lower symmetry strains the crystal by up to 0.5% and shifts atoms by up to 0.02 Å, which is averaged out in the structure that is given."]}, "run_times": {"this_property": ["r²SCAN single point with electric field gradients (10 atoms, 6×6×6 k-mesh, spin-polarised): 25 s on 4 vCPUs (AMD EPYC).", "r²SCAN single point (10 atoms, 6×6×6 k-mesh, spin-polarised): 80 s on 4 vCPUs (Intel Xeon).", "Together these used 7.0 vCPU-minutes."]}}